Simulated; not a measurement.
{"formula": "YScAl3Si2", "space_group": "Cm", "property": "optical response and colour of a metal", "method": {"name": "r²SCAN", "program": "dft", "known_error": "In our tests on 21 metals, its reflectance near 633 nm missed the measured one by 4 percentage points in the median, but by 19 to 28 in copper, TiN and AuAl₂, and in an earlier test by 38 in VN."}, "notes": ["The spectrum is that of independent particles, without local fields or spin–orbit coupling. The free electrons' damping isn't calculated, but taken as 0.1 eV. The transitions between bands are smeared by 0.1 eV, and their lifetimes, which would smooth peaks and dips, are left out.", "A reflectance is a flat surface's at normal incidence, and the colour is that of its mirror reflection in daylight. They and ε are means over polarisations. The film is free-standing and has that mean ε, and the sunlight is AM1.5G. The sphere is far smaller than the wavelength, and a value for a range is a mean over photon energy.", "The lowest plasmon is taken as the first energy at which ε₁ rises through zero with an ε₂ under 2, or under 5 if that zero is sharp. The strongest peak of energy loss can lie far higher. Over 8 eV ε₁ often grazes zero, so the plasmon can be many eV wide, and another zero could have counted. Its energy hasn't been tested against measurement."], "structure": {"cell": {"a": 9.917, "b": 3.976, "c": 6.495, "beta": 100.15}, "sites": [["Y", "2a", 0, 0, 0], ["Sc", "2a", 0.2373, 0, 0.6431], ["Al", "2a", 0.3129, 0, 0.1958], ["Al", "2a", 0.6237, 0, 0.3286], ["Al", "2a", 0.9238, 0, 0.4613], ["Si", "2a", 0.5251, 0, 0.68], ["Si", "2a", 0.7131, 0, 0.9572]], "relaxed_in": "r²SCAN", "starting_structure": "a calculated one from the Open Quantum Materials Database"}, "values": {"unscreened_plasma_energy_of_free_electrons_eV": 4.3, "least_unscreened_plasma_energy_over_polarisations_eV": 3.9, "polarisation_of_plasmon_and_onset": "in the direction in which the crystal conducts best", "lowest_plasmon_eV": 15.8, "interband_onset_eV": null, "reflectance_percent": {"450 nm": 58, "550 nm": 56, "633 nm": 57, "650 nm": 57}, "permittivity_at_633_nm": {"ε1": 3.9, "ε2": 28}, "interband_ε2": {"0.5 eV": 37, "0.75 eV": 34, "1 eV": 33, "1.25 eV": 31, "1.5 eV": 29, "2 eV": 28, "3 eV": 21, "5 eV": 9.2}, "colour_CIELAB": {"L*": 80, "a*": 1, "b*": -1, "C*": 2}, "sunlight_absorbed_by_an_opaque_piece_percent": 41, "daylight_through_a_10_nm_film_percent": 17, "width_of_hyperbolic_range_eV": 0.0, "absorption_of_a_small_sphere_in_water_um2_per_um3": {"400 to 700 nm": 11, "700 to 1350 nm": 4.3}, "mean_interband_ε2_from_800_to_2500_nm": 33}, "ground_state": {"method": "r²SCAN", "program": "dft", "energy_above_hull_meV_per_atom": 17, "magnetic_order": "none"}, "notes_on_the_results": {"notes": ["The free electrons' plasma energy is 4.30 eV (4.7 at 36° from a, 4.3 along b and 3.9 at 26° from c). The plasmon is given for light polarised in the direction in which the crystal conducts best. That polarisation's ε₁ first rises through zero at 0.95 eV, but with an ε₂ of 32 that is too damped to count as a plasmon. The lowest zero that is sharp, or has little loss, is the plasmon at 15.80 eV.", "For light polarised in the direction in which the crystal conducts best, the ε₂ of the transitions between bands is already over 1 at 0.3 eV, the lowest energy that is looked at, so no onset is given. A clear window, in which it stays under 1 just above the plasmon, is looked for only where the plasmon lies under 5 eV.", "At 633 nm, depending on the polarisation, the reflectance runs from 55 to 60%, a contrast of 5 points.", "The absorption of a small sphere of it in water has no strong, clear peak between 0.5 and 5 eV, but rises to 53 μm² per μm³ by 5 eV. The sphere's plasmon needs ε₁ near −3.5 and a small ε₂.", "From 2.11 eV to 2.69 eV, ε₁ is negative for one polarisation and positive for another, and that is the widest of several such stretches. But to count as hyperbolic it has to be larger in size than ε₂ in both, and no such range is 0.05 eV wide. Within that stretch it comes nearest at 2.58 eV, where ε is −2.3 + 27i nearly perpendicular to the ab plane and 1.9 + 23i along b."]}, "run_times": {"this_property": ["r²SCAN single point with independent-particle optics (7 atoms, 576 k-points, 68 bands, k·p interpolation between the k-points): 84 s on 4 vCPUs (AMD EPYC)."]}}